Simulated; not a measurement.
{"subject": "Diffusion of one Mo adatom on Ru(0001) with Pd in a quarter of its top layer", "series": ["Adatoms on Ru(0001) with Pd in a quarter of its top layer, in which the adatom changes", "Mo adatoms on Ru(0001), with a solute in a quarter of its top layer, in which the solute changes"], "substrate": "The cell has Pd₄Ru₆₀ and one adatom, in 10.79 × 10.79 Å at 60°, and is 21.9 Å high. It was cut from the hcp crystal (a = 2.697 Å in r²SCAN+rVV10, and r²SCAN+rVV10's c/a of 1.577), with close-packed rows along x, and its lowest 32 atoms are held. The added element's arrangement is a chosen model, p(2×2), and wasn't compared with others, such as mixed, clustered or misfitted ones. The clean slab was relaxed in each semilocal method, also from one random shake, which found nothing lower by over 0.02 eV. No other reconstruction was tried, whatever the real face does.", "method": {"r²SCAN+rVV10": "Plane-wave PAW in the DFT code, with a cutoff of 450 eV (the middle of a smooth one), 3 × 3 k-points centred on Γ, Gaussian smearing of 0.15 eV extrapolated to zero, and a dipole correction. Spin is collinear, with a free moment. Each site and saddle is converged to 0.03 eV/Å on DFT's own forces, and each saddle's DFT curvature along its path is negative or nearly zero, unless a doubt says otherwise. Forces had an SCF tolerance of 1e-6 eV an atom, which is looser than the default. Each energy had the default, and the program's search for lower electronic states.", "PBEsol": "Converged in the same way at its own lattice constant (-0.2%), with a cutoff of 420 eV. Its points began at r²SCAN+rVV10's, and it had no search of its own for other sites or paths.", "RPBE": "Converged in the same way at its own lattice constant (+1.4%), with a cutoff of 420 eV. Its points began at r²SCAN+rVV10's, and it had no search of its own for other sites or paths.", "search": "The learned potential PET-MAD-S v1.6.0 and then PET-OMAD-S v1.0.0, corrected to this case's 22 r²SCAN+rVV10 points, proposed the structures. From 9 unlike places it found 3 sites and traced 2 paths between sites, and 1 exchange with one surface atom, of which DFT followed the lowest if it came within about 0.6 eV of the hops. Every energy here is DFT's, but which sites a saddle joins, and the stability of each point in other directions, rest on that corrected potential. An exchange that DFT didn't follow can still end far below the adatom's lowest site.", "left_out": "The energies have no zero-point or thermal part, and no spin–orbit coupling. The cell is neutral, and the surface has no defects but those named."}, "known_errors": ["No measurement on a strained, capped, alloyed or partly covered metal was compared. Against 87 measured barriers on flat faces, mostly of metals, r²SCAN+rVV10's median error is 26% (0.08 eV), more often too high than too low, which misses our mark of 20%. Between cases that share an adatom or a substrate and differ by over 0.1 eV, it has the right order in 169 of 186 pairs, with a mean error of 47% of the mean difference. The measurements have errors too, and those of different laboratories sometimes differ severalfold. On the 67 that all three have, the median errors are 25% in r²SCAN+rVV10, 26% in PBEsol and 19% in RPBE.", "Against 26 measured adsorption energies of metal atoms, nearly all on metals, r²SCAN+rVV10's median error is 26% (0.53 eV; always guessing the measured median gives 15%), and it binds too strongly in 21. That misses our mark of 10%.", "A harder search from other starts, begun on another potential, was made for 24 random cases of this sort. It changed none of 31 barriers by over 0.03 eV, and 2 more had a value in only one of the searches. Rearranged structures are only met by chance, and it met one over 0.1 eV below the usual search's lowest in 1 of those cases. In one its lowest site was 1.6 eV (20%) higher.", "In 15 random cases on flat metals, two more layers with a finer k-mesh and more vacuum changed barriers by a mean of 0.01 eV (2% of their mean size) and at most 0.03 eV, and adsorption energies by a mean of 0.04 eV (1% or less of their mean size) and at most 0.14 eV. In 1 case the larger cell gave no barrier. In one more the two cells' lowest sites were unlike structures, 2.8 eV apart.", "In 11 random cases on flat metals, a wider cell changed barriers by a mean of 0.01 eV (3% of their mean size) and at most 0.07 eV, and adsorption energies by a mean of 0.04 eV (1% of their mean size) and at most 0.11 eV. In one more the two cells' lowest sites were unlike structures, 1.1 eV apart."], "meanings": "An adsorption energy is from the clean slab and the free atom, and is negative where the atom binds. A barrier for hopping is the highest saddle on the lowest route that was found from the adatom's lowest site to a copy of it, less that site's energy. A structure counts as rearranged, and not as a site, if an atom of the slab has left its place, or if the adatom lies over 2 Å below where it would touch the slab from above (by covalent radii).", "energies_eV": {"barrier for hopping, in the easiest direction": {"r²SCAN+rVV10": 1.589, "PBEsol": 1.517, "RPBE": 1.49}, "adsorption energy": {"r²SCAN+rVV10": -5.138, "PBEsol": -6.206, "RPBE": -4.885}}, "agreement_between_methods": ["The barrier for hopping spans 0.099 eV among these 3 methods, or 6% of their mean size.", "The adsorption energy spans 1.321 eV among these 3 methods, or 24% of their mean size.", "They agree on the sign of each energy that more than one of them gives."], "rates_per_second": {"about": "At 25, 100, 250 and 400 °C, for crossing one copy of that saddle from the site that its barrier counts from, by transition-state theory with no tunnelling or recrossing. Every method takes r²SCAN+rVV10's prefactors, which treat the adatom alone, on a held slab, as a quantum harmonic oscillator. The prefactors haven't been checked against measurements, and an error of 0.1 eV in a barrier changes a rate 49-fold at 25 °C and 5.6-fold at 400 °C.", "hopping, in the easiest direction": {"prefactor": "4.0e12, 3.9e12, 3.9e12, 3.9e12 (from vibrations of 3.6, 3.6 and 7.5 THz at the site, and 3.8 and 6.7 THz across the saddle)", "r²SCAN+rVV10": "5.5e-15, 1.4e-9, 1.9e-3, 5.0e0", "PBEsol": "9.1e-14, 1.3e-8, 9.5e-3, 1.7e1", "RPBE": "2.6e-13, 3.0e-8, 1.7e-2, 2.7e1", "fastest_over_slowest": "47, 22, 9, 5.5"}}, "routes_in_r²SCAN+rVV10": {"barrier for hopping, in the easiest direction": "Routes of this height span the whole plane. On the corrected potential one of them has 2 moves, of 2.7 and 2.7 Å, and advances by (2.7, -4.7) Å."}, "sites_and_saddles_in_r²SCAN+rVV10": {"lowest site": {"place": "an hcp hollow (above an atom of the second layer)", "nearest_neighbours_A": "3 Ru at 2.33", "height_over_the_clean_slab's_outermost_atom_A": 1.49, "most_displaced_atom_of_the_slab": "Ru, by 0.14 Å", "adatom's_Bader_charge_e": 0.53, "adatom's_Hirshfeld_moment_muB": 0.0, "change_in_the_work_function_eV": -0.6, "atoms_around_the_adatom_A": "Mo 0.00 0.00 0.00; Ru 1.47 -0.85 -1.60; Ru -1.47 -0.85 -1.60; Ru 0.00 1.69 -1.60; Pd 2.71 1.57 -1.46; Pd 0.00 -3.13 -1.46; Pd -2.71 1.57 -1.46; Ru 0.00 0.00 -3.73"}, "saddle of the hop": {"energy_over_the_lowest_site_eV": 1.589, "place": "0.3 Å from a bridge", "nearest_neighbours_A": "1 Ru at 2.13, 1 Pd at 2.44", "height_over_the_clean_slab's_outermost_atom_A": 1.64, "most_displaced_atom_of_the_slab": "Ru, by 0.19 Å", "adatom's_Bader_charge_e": 0.56, "adatom's_Hirshfeld_moment_muB": -0.61, "cell's_moment_muB": 0.11, "change_in_the_work_function_eV": -0.71, "adatom's_rough_share_of_the_motion_along_the_path": 0.85, "atoms_around_the_adatom_A": "Mo 0.00 0.00 0.00; Ru 1.24 0.08 -1.73; Pd -1.79 0.08 -1.65; Ru -0.33 -2.19 -1.69; Ru -0.30 2.40 -1.72; Ru 2.45 -2.25 -1.80; Ru 2.43 2.42 -1.80; Ru -0.29 0.87 -3.88; Pd 3.81 0.10 -1.62; Ru -3.00 -2.27 -1.80"}, "other site 1": {"energy_over_the_lowest_site_eV": 0.519, "place": "an fcc hollow (above no atom of the second layer)", "nearest_neighbours_A": "3 Ru at 2.33", "height_over_the_clean_slab's_outermost_atom_A": 1.54, "most_displaced_atom_of_the_slab": "Ru, by 0.18 Å", "adatom's_Bader_charge_e": 0.55, "adatom's_Hirshfeld_moment_muB": 0.0, "change_in_the_work_function_eV": -0.57, "atoms_around_the_adatom_A": "Mo 0.00 0.00 0.00; Ru -1.46 0.84 -1.61; Ru 0.00 -1.68 -1.61; Ru 1.46 0.84 -1.61; Pd -2.71 -1.56 -1.51; Pd 0.00 3.13 -1.51; Pd 2.71 -1.56 -1.51; Ru -1.35 -0.78 -3.78; Ru 1.35 -0.78 -3.78; Ru 0.00 1.56 -3.78"}, "other site 2": {"energy_over_the_lowest_site_eV": 0.743, "place": "0.4 Å from a bridge", "nearest_neighbours_A": "2 Ru at 2.24, 1 Pd at 2.57", "height_over_the_clean_slab's_outermost_atom_A": 1.6, "most_displaced_atom_of_the_slab": "Ru, by 0.17 Å", "adatom's_Bader_charge_e": 0.57, "adatom's_Hirshfeld_moment_muB": 0.0, "change_in_the_work_function_eV": -0.69, "atoms_around_the_adatom_A": "Mo 0.00 0.00 0.00; Ru -0.38 1.46 -1.66; Ru 1.08 -1.06 -1.66; Pd -1.77 -1.02 -1.55; Ru 2.32 1.34 -1.75; Ru -3.09 1.34 -1.77; Ru -0.39 -3.34 -1.77; Ru -0.37 -0.22 -3.86; Pd 0.99 3.71 -1.58; Pd 3.71 -0.99 -1.58"}}, "clean_surface": {"work_function_eV": {"r²SCAN+rVV10": 5.09, "PBEsol": 5.14, "RPBE": 4.81}, "top_layer's_d_band_centre_from_the_Fermi_level_eV": {"r²SCAN+rVV10": {"Pd": -2.82, "Ru": -1.56}}}, "free_atom": {"moment_muB": {"r²SCAN+rVV10": 6.0, "PBEsol": 6.0, "RPBE": 6.0}}, "run_times": ["r²SCAN+rVV10 relaxation of a bulk metal in the DFT code (2 atoms): 12 s on 8 vCPUs (AMD EPYC).", "r²SCAN+rVV10 relaxation of a clean slab (64 atoms): 630 s on 16 vCPUs (AMD EPYC).", "search for sites and paths on the learned potential PET-MAD-S v1.6.0 (65 atoms): 126 s on 8 vCPUs (Intel Xeon).", "r²SCAN+rVV10 single points that steer the search in the DFT code, 5 runs (65 atoms): 301 to 482 s each on 16 vCPUs (AMD EPYC, Intel Xeon, Intel Xeon 6975P-C).", "search for sites and paths on the learned potential PET-OMAD-S v1.0.0, corrected to the DFT points so far, 3 runs (65 atoms): 69 to 166 s each on 8 vCPUs (AMD EPYC).", "r²SCAN+rVV10 points that settle a minimum, and its search for lower states, in the DFT code, 3 runs (65 atoms): 527 to 1,520 s each on 16 vCPUs (AMD EPYC, Intel Xeon).", "r²SCAN+rVV10 points that settle a saddle, and its search for lower states, in the DFT code (65 atoms): 1,370 s on 16 vCPUs (Intel Xeon).", "r²SCAN+rVV10 single point of a clean slab, with the search for lower states, in the DFT code (64 atoms): 918 s on 16 vCPUs (Intel Xeon).", "r²SCAN+rVV10 states of a free atom in the DFT code (1 atoms): 25 s on 8 vCPUs (AMD EPYC).", "r²SCAN+rVV10 single points for the adatom's vibrations in the DFT code, 2 runs (65 atoms): 276 to 1,018 s each on 16 vCPUs (Intel Xeon).", "PBEsol relaxation of a bulk metal in the DFT code (2 atoms): 8 s on 8 vCPUs (AMD EPYC).", "PBEsol relaxation of a clean slab, 2 runs (64 atoms): 32 to 253 s each on 16 vCPUs (AMD EPYC, Intel Xeon).", "PBEsol single point of a clean slab, with the search for lower states, in the DFT code (64 atoms): 297 s on 16 vCPUs (AMD EPYC).", "PBEsol states of a free atom in the DFT code (1 atoms): 10 s on 8 vCPUs (AMD EPYC).", "PBEsol points that settle a minimum, and its search for lower states, in the DFT code (65 atoms): 431 s on 16 vCPUs (Intel Xeon).", "PBEsol points that settle a saddle, and its search for lower states, in the DFT code (65 atoms): 584 s on 16 vCPUs (Intel Xeon 6975P-C).", "RPBE relaxation of a bulk metal in the DFT code (2 atoms): 8 s on 8 vCPUs (AMD EPYC).", "RPBE relaxation of a clean slab, 2 runs (64 atoms): 27 to 249 s each on 16 vCPUs (AMD EPYC, Intel Xeon).", "RPBE single point of a clean slab, with the search for lower states, in the DFT code (64 atoms): 277 s on 16 vCPUs (Intel Xeon).", "RPBE states of a free atom in the DFT code (1 atoms): 9 s on 8 vCPUs (AMD EPYC).", "RPBE points that settle a minimum, and its search for lower states, in the DFT code (65 atoms): 325 s on 16 vCPUs (AMD EPYC).", "RPBE points that settle a saddle, and its search for lower states, in the DFT code (65 atoms): 824 s on 16 vCPUs (Intel Xeon)."]}